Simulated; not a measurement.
{"formula": "C12H20Cl2PtS2", "space_group": "P2_1/c", "property": "relaxed structure and formation energy", "method": {"name": "r²SCAN+rVV10", "program": "dft", "known_error": "On molecular and organic crystals with hydrogen in our tests, none with a Hubbard U, it put 14 formation energies 0.1 eV per atom below their measured enthalpies, and made volumes 5% too small, on average. Its competing phases and elements may have used any of our builds. Put on one zero, their energies agreed within 0.13 meV per atom in nine of ten, but about one magnetic run in fifty ended in another state."}, "notes": ["The values with spin–orbit coupling rest on a further run, with no atom moved. All the others leave it out.", "The hull is built from a list of measured and predicted phases of these elements, in the same method. Most of those were relaxed by a learned potential and then loosely by DFT, which in a few left the potential's cell as it was.", "In our tests the cohesive energies of 22 transition metals missed by 0.4 eV per atom on average, and a compound carries its elements' errors in proportion.", "The formation energy leaves out zero-point energy, which matters with so much hydrogen.", "The cohesive energy is relative to free atoms, and not to free molecules.", "An organic compound can lie far above the hull and still keep, since its bonds change only over high barriers.", "The groups are judged by their atoms' distances, and leave out bonds to metals.", "A label such as C1 counts that element's sites, in the structure's order.", "Our list of phases has no other structure of this formula, so none was compared.", "In a crystal of molecules, the gap in r²SCAN+rVV10 was typically 35 to 45% narrower than by G₀W₀ in our tests.", "With spin–orbit coupling a gap in r²SCAN+rVV10 is usually too narrow, so it needn't be nearer the real one than the gap without."], "values": {"formation_energy_eV_per_atom": -0.188, "energy_above_hull_meV_per_atom": 73, "cohesive_energy_eV_per_atom": 4.35, "band_gap_eV": 2.99, "gap_is_direct": true, "least_direct_gap_eV": 2.99, "density_g_per_cm3": 2.27, "volume_Å3_per_atom": 9.79, "magnetic_order": "none", "formation_energy_with_spin_orbit_eV_per_atom": -0.186, "band_gap_with_spin_orbit_eV": 2.85, "least_direct_gap_with_spin_orbit_eV": 2.85, "covalent_groups_of_non_metals_per_formula_unit": {"C6H10S": 2}, "dimensions_of_bonding": 0, "is_polar": false, "nearest_neighbours_Å": {"C–H": 1.09, "C–S": 1.85, "Pt–S": 2.29, "Pt–Cl": 2.32}, "neighbours": {"Pt": "2 S at 2.29 Å and 2 Cl at 2.32 Å [PtS₂Cl₂ square]", "C1, C2, C3 and C4": "2 H at 1.09 to 1.10 Å (108° apart) and 2 C at 1.53 to 1.56 Å (C–C–C 106°)", "C5 and C6": "1 H at 1.09 Å, 2 C at 1.53 Å (C–C–C 110°) and 1 S at 1.85 Å", "H1, H2, H3, H4, H5, H6, H7, H8, H9 and H10": "1 C at 1.09 to 1.10 Å", "S": "2 C at 1.85 Å (81° apart) and 1 Pt at 2.29 Å", "Cl": "1 Pt at 2.32 Å"}, "lowest_mixture_of_other_formulas": [{"formula": "CH4", "space_group": "I-43m", "share_of_atoms": 0.608, "formation_energy_eV_per_atom": -0.258, "structure_is_from": "the Materials Project"}, {"formula": "C", "share_of_atoms": 0.203}, {"formula": "HCl", "space_group": "Cmc2_1", "share_of_atoms": 0.108, "formation_energy_eV_per_atom": -0.632, "structure_is_from": "the Materials Project"}, {"formula": "PtS2", "space_group": "P-3m1", "share_of_atoms": 0.081, "formation_energy_eV_per_atom": -0.444, "structure_is_from": "the Materials Project"}], "energy_above_that_mixture_meV_per_atom": 73}, "structure": {"cell": {"a": 7.715, "b": 11.926, "c": 10.467, "beta": 131.2}, "sites": [["Pt", "2a", 0, 0, 0], ["C", "4e", 0.2669, 0.2404, 0.2536], ["C", "4e", 0.2792, 0.6704, 0.1201], ["C", "4e", 0.3274, 0.2427, 0.1388], ["C", "4e", 0.3413, 0.6658, 0.0056], ["C", "4e", 0.4001, 0.1416, 0.3744], ["C", "4e", 0.4967, 0.1467, 0.199], ["H", "4e", 0.0828, 0.229, 0.1792], ["H", "4e", 0.1467, 0.609, 0.0798], ["H", "4e", 0.1741, 0.2318, 0.0052], ["H", "4e", 0.2154, 0.7532, 0.1173], ["H", "4e", 0.2408, 0.6012, 0.9084], ["H", "4e", 0.3062, 0.7457, 0.9413], ["H", "4e", 0.3181, 0.1822, 0.8267], ["H", "4e", 0.3357, 0.1105, 0.4339], ["H", "4e", 0.4098, 0.1784, 0.6524], ["H", "4e", 0.4822, 0.6192, 0.3891], ["S", "4e", 0.3755, 0.0321, 0.2383], ["Cl", "4e", 0.1274, 0.5252, 0.3538]], "relaxed_in": "r²SCAN+rVV10", "before_relaxation": {"source": "a measured one from the Crystallography Open Database", "space_group": "P2_1/c", "cell": {"a": 7.934, "b": 11.759, "c": 10.947, "beta": 131.29}, "sites": [["Pt", "2a", 0, 0, 0], ["C", "4e", 0.2828, 0.2442, 0.2345], ["C", "4e", 0.2851, 0.6572, 0.1393], ["C", "4e", 0.3398, 0.2371, 0.127], ["C", "4e", 0.3452, 0.6635, 0.0325], ["C", "4e", 0.4031, 0.1458, 0.3523], ["C", "4e", 0.4932, 0.1367, 0.1855], ["H", "4e", 0.1253, 0.2377, 0.1709], ["H", "4e", 0.1837, 0.5962, 0.1054], ["H", "4e", 0.207, 0.2266, 0.0167], ["H", "4e", 0.2183, 0.7265, 0.1336], ["H", "4e", 0.2694, 0.6057, 0.9518], ["H", "4e", 0.3059, 0.7358, 0.9811], ["H", "4e", 0.3333, 0.1856, 0.7918], ["H", "4e", 0.3488, 0.1288, 0.406], ["H", "4e", 0.4131, 0.1953, 0.6364], ["H", "4e", 0.489, 0.6121, 0.3882], ["S", "4e", 0.367, 0.0297, 0.227], ["Cl", "4e", 0.1072, 0.5228, 0.3509]]}}, "measured": ["Measured at 295 K: a = 7.934 Å, b = 11.759 Å, c = 10.947 Å and β = 131.29° (Parvez et al., Acta Crystallographica C, 1995; COD 2003548). The relaxed volume is 5.6% smaller. In the measured cell, the relaxed fractional coordinates put the farthest atom 0.47 Å from its measured place."], "notes_on_the_results": {"notes": ["DFT reaches this structure both by itself and after a learned potential has taken the relaxation's first steps. No distortion of lower symmetry was looked for, except any that an order of spins or orbitals brings, so the crystal may be unstable against one.", "Its volume ends 6% smaller than in the measured structure from which it began. The calculation leaves out thermal and zero-point expansion.", "The strongest bonds, judged by their lengths, form separate PtC₁₂H₂₀S₂Cl₂ groups, and the shortest contact between those is H–H at 2.12 Å. Between atoms other than H it is C–C at 3.45 Å.", "The formation energy is relative to fcc Pt, graphite, H₂ molecules, orthorhombic S₈ and Cl₂ molecules.", "No moments survive from a start with parallel spins.", "The band gap is direct, at the zone-boundary point k = (0.5, 0, 0). The valence bands are as high at the zone-boundary point k = (0.5, 0.5, −0.5), to within 0.01 eV. Here k is in the reciprocal axes of the conventional cell."]}, "run_times": {"relaxation_and_ground_state": ["The learned potential PET-MAD, first guess at the structure, which DFT may not use (74 atoms): 48 s on 4 vCPUs (AMD EPYC).", "r²SCAN+rVV10 single point, 3 runs (74 atoms): from 6 s (8 k-points) to 20 s (12 k-points, spin-polarised) on 16 vCPUs, summing to 38 s.", "r²SCAN+rVV10 relaxation, 5 runs (74 atoms): from 9 s (16 k-points, 2 steps) to 30 s (12 k-points, 11 steps) on 16 vCPUs, summing to 94 s.", "r²SCAN+rVV10 single point with band energies, 2 runs (74 atoms, 16 k-points): 13 s (bands at 28 k-points) and 18 s (bands at 64 k-points) on 16 vCPUs (AMD EPYC).", "r²SCAN+rVV10+SOC single point with band energies, 2 runs (74 atoms, 8 k-points): 17 s (bands at 12 k-points) and 61 s (with a search for the band edges over many further k-points) on 16 vCPUs.", "Together these used 67 vCPU-minutes."]}}